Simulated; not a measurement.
{"formula": "BaSiF6", "space_group": "R-3m", "property": "spin–orbit splittings at the band edges", "method": {"name": "r²SCAN with spin–orbit coupling", "program": "dft", "known_error": "In our tests on 11 semiconductors with no atom heavier than tellurium, r²SCAN's split-off energies were typically 5% under the measured ones (in Carrier and Wei, arXiv:cond-mat/0403409), while its gaps are usually too narrow, and its spin splittings have had only one test against measurement (Sakano et al., arXiv:1205.3005)."}, "notes": ["The bands, and so the gap, were made self-consistent with spin–orbit coupling, with no atom moved.", "The crystal has an inversion, which with time reversal keeps every level twofold, so no band's spins are split.", "The remaining notes are on the crystal's structure and ground state.", "The gap of a halide in r²SCAN is typically 25 to 35% too narrow, by our tests."], "values": {"r²SCAN_gap_without_the_coupling_eV": 8.79, "r²SCAN_gap_with_the_coupling_eV": 8.79, "valence_top_at": "Γ", "conduction_bottom_at": "Γ", "valence_spin_splitting_meV": 0, "valence_spin_splitting_coefficient_α_eV_Å": 0, "conduction_spin_splitting_meV": 0, "conduction_spin_splitting_coefficient_α_eV_Å": 0}, "structure": {"cell": {"a": 7.199, "c": 6.98}, "sites": [["Ba", "3a", 0, 0, 0], ["Si", "3b", 0, 0, 0.5], ["F", "18h", 0.1099, 0.8901, 0.643]], "relaxed_in": "r²SCAN", "starting_structure": "a measured one from the Crystallography Open Database"}, "ground_state": {"method": "r²SCAN", "program": "dft", "energy_above_hull_meV_per_atom": 0, "magnetic_order": "none"}, "notes_on_the_results": {"notes": ["Without the coupling, neither edge is a threefold level that lies clear of the other bands, so no split-off energy is given."]}, "run_times": {"this_property": ["r²SCAN+SOC single point with band energies (8 atoms, 100 k-points, with a search for the band edges): 28 s on 16 vCPUs (Intel Xeon)."]}}